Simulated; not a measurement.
{"formula": "Y13In2", "space_group": "P-1", "property": "Bader charges", "method": {"name": "r²SCAN, with Bader's analysis of the density", "program": "our DFT code", "known_error": "In our tests on over 100 crystals, our DFT code's and VASP's mean charges of an element differed by 0.01 e in the median, and by about 0.3 e at most, in perchlorates, where our DFT code's match a calculation with all the electrons."}, "notes": ["Sites are numbered by element in the order of the structure's list, and are given only where an element's atoms differ by 0.05 e or more.", "A Bader charge is not an oxidation state: in a salt it's usually smaller, and in an alloy it also counts how the atoms share the space.", "Our own script averages the atoms' charges, and gives any maximum of the density on a bond between two like atoms of a non-metal or metalloid to those atoms.", "Electrons between the atoms, as in an electride, count as an atom's unless the density has a maximum there.", "The remaining notes are on the crystal's structure and ground state.", "r²SCAN can give a metal moments that are too large, or that the real one lacks, and can choose the wrong order."], "caution": "The crystal's structure or ground state is in some doubt; see the notes after the results.", "values": {"mean_charges_e": {"Y": 0.37, "In": -2.37}, "charges_of_unlike_sites_e": {"Y1": 0.16, "Y2": 0.35, "Y3": -0.01, "Y4": 0.35, "Y5": 0.19, "Y6": 0.76, "Y7": 0.65}, "mean_basin_volumes_Å3": {"Y": 29.5, "In": 45.1}}, "structure": {"cell": {"a": 6.775, "b": 8.631, "c": 9.027, "alpha": 66.33, "beta": 79.07, "gamma": 82.95}, "sites": [["Y", "1a", 0, 0, 0], ["Y", "2i", 0.1192, 0.4841, 0.735], ["Y", "2i", 0.2022, 0.2263, 0.1507], ["Y", "2i", 0.253, 0.9426, 0.5768], ["Y", "2i", 0.305, 0.6575, 0.9707], ["Y", "2i", 0.3638, 0.4127, 0.3909], ["Y", "2i", 0.4891, 0.1472, 0.7912], ["In", "2i", 0.0591, 0.7702, 0.3756]], "relaxed_in": "r²SCAN", "starting_structure": "a calculated one from the Alexandria database"}, "ground_state": {"method": "r²SCAN", "program": "our DFT code", "energy_above_hull_meV_per_atom": 54, "magnetic_order": "antiferromagnetic", "kind_of_order_is_decided_in_this_method": false}, "notes_on_the_results": {"notes": ["The remaining notes are on the crystal's structure and ground state.", "The magnetic order is undecided, since the lowest states are too close to rank with confidence."]}, "run_times": {"this_property": ["Our DFT code, r²SCAN single point with Bader charges (30 atoms, 108 k-points, spin-polarised): 6.5 min on 16 vCPUs (AMD EPYC)."]}}